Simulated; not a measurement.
{"formula": "PaZrBr5", "space_group": "P2_1/m", "property": "magnetic ground state among collinear orders", "method": {"name": "r²SCAN+rVV10", "program": "dft", "known_error": "On compounds of Ce, Yb and the actinides in our tests, it told rightly whether a magnet has a net moment or is an antiferromagnet in 29 of 41, and gave moments to 30 of 43 that have no magnetic order. Its competing phases and elements may have used any of our builds. Put on one zero, their energies agreed within 0.13 meV per atom in nine of ten, but about one magnetic run in fifty ended in another state."}, "notes": ["The moments are spins alone, and a site's is that within a sphere whose radius is about 0.4 of its atom's shortest bond.", "The values with spin–orbit coupling rest on a further run, with no atom moved and the spins started along c. All the others leave it out.", "The polarisation is averaged over about 0.1 eV.", "Few compounds of Pa have been made, so a missing competing phase is likelier than usual.", "A partly filled 5f shell has several states in r²SCAN, and a calculation can end in one that is up to 0.1 eV per atom above the lowest, with another gap and another ranking of the magnetic orders. In our tests, r²SCAN's volumes for metals with moments on uranium, plutonium or americium ran from 6% too small to 15% too large.", "Without a U, r²SCAN+rVV10 can turn an insulating oxide or halide with moments into a metal.", "r²SCAN+rVV10 can give a metal moments that are too large, or that the real one lacks, and can choose the wrong order."], "caution": "Some of these results are doubtful; see the notes after them.", "structure": {"cell": {"a": 8.243, "b": 3.595, "c": 13.447, "beta": 88.81}, "sites": [["Pa", "2e", 0.0762, 0.25, 0.1218], ["Zr", "2e", 0.6614, 0.25, 0.6782], ["Br", "2e", 0.2034, 0.25, 0.9147], ["Br", "2e", 0.2602, 0.25, 0.4667], ["Br", "2e", 0.5846, 0.25, 0.3], ["Br", "2e", 0.6419, 0.25, 0.8813], ["Br", "2e", 0.9873, 0.25, 0.705]], "relaxed_in": "r²SCAN+rVV10", "starting_structure": "a calculated one from the Alexandria database"}, "values": {"magnetic_order": "ferromagnetic", "kind_of_order_is_decided_in_this_method": false, "net_moment_μB_per_formula_unit": 1.99, "magnetisation_T": 0.12, "site_moments_μB": {"Pa": 1.44, "Zr": -0.07}, "with_spin_orbit": {"sizes_of_spin_moments_μB": {"Pa": 1.31}, "net_spin_moment_μB_per_formula_unit": 1.85}, "without_it_on_the_same_k_points": {"sizes_of_spin_moments_μB": {"Pa": 1.43}, "net_spin_moment_μB_per_formula_unit": 1.97}, "list_of_orders": [{"order": "spins opposed in none of the Pa–Pa pairs at 3.59 Å, all at 7.86 Å and none at 10.38 Å", "energy_meV_per_magnetic_atom": -0.4}, {"order": "spins opposed in none of the Pa–Pa pairs at 3.59 Å, all at 7.86 Å and all at 10.38 Å", "energy_meV_per_magnetic_atom": -0.3}, {"order": "parallel spins", "energy_meV_per_magnetic_atom": 0}, {"order": "spins opposed in none of the Pa–Pa pairs at 3.59 Å, none at 7.86 Å and all at 10.38 Å", "energy_meV_per_magnetic_atom": 0.1}, {"order": "spins opposed in all of the Pa–Pa pairs at 3.59 Å, half at 7.86 Å and half at 10.38 Å (0.9 μB on Pa)", "energy_meV_per_magnetic_atom": 208}]}, "ground_state": {"method": "r²SCAN+rVV10", "program": "dft", "energy_above_hull_meV_per_atom": 89}, "notes_on_the_results": {"notes": ["By their coarse meshes of k-points, the list's energies can be several meV off.", "The moments on protactinium are the spins alone, without the orbital moment, which opposes the spin and is usually as large or larger. The real moments on protactinium, and their order, may be quite different, and in many such metals they vanish.", "The magnetic order is undecided, since the lowest states are too close to rank with confidence. One of them has opposed spins and no net moment, and the values are for another.", "No state is clearly lower than this one, of those found from 18 collinear starts. The list's distances and energies, per Pa, are from rougher runs with fewer k-points, on the structure relaxed from parallel spins. With the full k-points, and relaxed only where that promised a gain, the best other state lies 0.4 meV per Pa lower. That is so slight that parallel spins are shown by convention. The list leaves out further states, from +82 up.", "It isn't a half-metal: the majority spin has a gap of 0.22 eV, but the bands that touch have opposite spins. DFT can miss strong correlation in the 5f bands of protactinium, so the real states at the Fermi level may be quite different.", "Spin–orbit coupling takes the ground state's density of states at the Fermi level from 0.08 to 0.14 per eV per atom."]}}